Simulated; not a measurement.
{"formula": "HfWMn2", "space_group": "P4/mmm", "property": "electric field gradients and quadrupole couplings", "method": {"name": "r²SCAN", "program": "dft", "known_error": "In our tests on 74 crystals, 83 quadrupole couplings of various elements lay typically 10% from the measured ones, and within 25% four times in five, though small ones can be far off."}, "notes": ["The gradients are for atoms at rest. Vzz is the tensor's principal value of largest size. A coupling is the size of eQVzz/h, for the isotope's tabulated quadrupole moment Q (Stone, IAEA, INDC(NDS)-0833, 2021).", "Spin–orbit coupling is left out, which can move the gradients at and beside Hf and W. In our tests it moved some heavy elements' by next to nothing, and Bi's in Bi₂Se₃ by over half.", "We haven't compared a gradient at W with measurement, so the known error doesn't cover it."], "caution": "Some of these results are doubtful; see the notes after them.", "values": {"sites": {"Hf": {"Vzz_1e21_V_per_m2": -2.03, "asymmetry": 0.0, "isotope": "177Hf", "quadrupole_coupling_size_MHz": 165, "highest_NQR_line_MHz": 35.4}, "W": {"Vzz_1e21_V_per_m2": -2.15, "asymmetry": 0.0}, "Mn": {"Vzz_1e21_V_per_m2": 0.46, "asymmetry": 0.0, "Vzz_axis": "along c (towards a neighbouring Mn)", "isotope": "55Mn", "quadrupole_coupling_size_MHz": 3.7, "highest_NQR_line_MHz": 1.11}}}, "structure": {"cell": {"a": 3.04, "c": 6.173}, "sites": [["Hf", "1a", 0, 0, 0], ["W", "1b", 0, 0, 0.5], ["Mn", "2h", 0.5, 0.5, 0.2681]], "relaxed_in": "r²SCAN", "starting_structure": "a calculated one from the Alexandria database"}, "ground_state": {"method": "r²SCAN", "program": "dft", "energy_above_hull_meV_per_atom": 198, "magnetic_order": "none"}, "notes_on_the_results": {"notes": ["By Löwdin's projections, Mn's d orbitals hold 5.98 electrons, and dxy + dx²−y² − (dxz + dyz)/2 − dz² is −0.01, with z along the axis of Vzz. These counts move charge from anions to cations, so they compare only between sites with like neighbours, and to about 0.03 electron. A positive imbalance makes Vzz more positive, but uneven p orbitals, which aren't counted, often outweigh it.", "At Hf and W, a coarser mesh of k-points may change the gradient by up to a quarter, or by 0.04 × 10²¹ V/m² where it is small.", "The remaining notes are on the crystal's structure and ground state.", "Spin–orbit coupling takes the ground state's density of states at the Fermi level from 0.25 to 0.20 per eV per atom."]}, "run_times": {"this_property": ["r²SCAN single point with electric field gradients (4 atoms, 17,496 k-points): 42 s on 16 vCPUs (Intel Xeon).", "r²SCAN single point with electric field gradients (4 atoms, 6,498 k-points): 61 s on 4 vCPUs (Intel Xeon).", "r²SCAN single point (4 atoms, 3,584 k-points): 51 s on 4 vCPUs (Intel Xeon).", "Together these used 19 vCPU-minutes."]}}